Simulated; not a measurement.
{"formula": "Sr3Mn2O7", "space_group": "I4/mmm", "property": "relaxed structure and formation energy", "method": {"name": "r²SCAN+U (U = 1.7 eV on Mn)", "program": "dft", "known_error": "On oxides and halides with a U in our tests, it missed measured formation enthalpies by 0.03 eV per atom and volumes by 1% on average. Its competing phases and elements may have used any of our builds. Put on one zero, their energies agreed within 0.13 meV per atom in nine of ten, but about one magnetic run in fifty ended in another state."}, "notes": ["A learned potential took the relaxation's first steps, and DFT finished it. No distortion of lower symmetry was looked for, except any that an order of spins or orbitals brings, so the crystal may be unstable against one.", "The hull is built from a list of measured and predicted phases of these elements, in the same method. Most of those were relaxed by a learned potential and then loosely by DFT, which in a few left the potential's cell as it was.", "The energies of the metals with a U, and of O₂, F₂ and Cl₂, each have a shift that is fitted to measured formation enthalpies.", "A label such as Sr1 counts that element's sites, in the structure's order.", "The formation energy is relative to fcc Sr (ferromagnetic in r²SCAN, unlike the real metal; the moments lower that metal by about 8 meV per Sr atom), Mn's fitted energy and O₂'s fitted energy.", "Our list of phases has no other structure of this formula, so none was compared.", "The relaxed crystal is itself among the listed phases, one from the Materials Project.", "Its gap is called direct or indirect in the zone of the magnetic cell, which is twice as large as the crystal's primitive cell and folds its bands.", "In our tests on oxides, the gap in r²SCAN with a U missed measured ones by 0.5 eV on average, and was about as often too wide as too narrow.", "r²SCAN+U can choose the wrong magnetic order, or give one to a crystal that really has none."], "structure": {"cell": {"a": 3.796, "c": 20.078}, "sites": [["Sr", "2a", 0, 0, 0], ["Sr", "4e", 0, 0, 0.1835], ["Mn", "4e", 0, 0, 0.4035], ["O", "2b", 0, 0, 0.5], ["O", "4e", 0, 0, 0.3086], ["O", "8g", 0, 0.5, 0.0957]], "relaxed_in": "r²SCAN+U (U = 1.7 eV on Mn)", "before_relaxation": {"source": "a calculated one from the Materials Project", "space_group": "I4/mmm", "cell": {"a": 3.88, "c": 20.279}, "sites": [["Sr", "2a", 0, 0, 0], ["Sr", "4e", 0, 0, 0.183], ["Mn", "4e", 0, 0, 0.4027], ["O", "2b", 0, 0, 0.5], ["O", "4e", 0, 0, 0.3074], ["O", "8g", 0, 0.5, 0.0958]]}}, "values": {"formation_energy_eV_per_atom": -2.652, "energy_above_hull_meV_per_atom": 13, "band_gap_eV": 1.06, "gap_is_direct": true, "least_direct_gap_eV": 1.06, "density_g_per_cm3": 5.56, "volume_Å3_per_atom": 12.05, "magnetic_order": "antiferromagnetic", "kind_of_order_is_decided_in_this_method": true, "net_moment_μB_per_formula_unit": 0.0, "dimensions_of_bonding": 3, "is_polar": false, "nearest_neighbours_Å": {"Mn–O": 1.9, "Sr–O": 2.51}, "neighbours": {"Sr1": "12 O (4 at 2.68 and 8 at 2.70 Å) [SrO₁₂ cuboctahedron]", "Sr2": "9 O (1 at 2.51, 4 at 2.59 and 4 at 2.69 Å)", "Mn": "6 O (4 at 1.90, 1 at 1.91 and 1 at 1.94 Å) [MnO₆ octahedron]", "O1": "2 Mn at 1.94 Å (180° apart) and 4 Sr at 2.68 Å", "O2": "1 Mn at 1.91 Å and 5 Sr (1 at 2.51 and 4 at 2.69 Å)", "O3": "2 Mn at 1.90 Å (179° apart) and 4 Sr (2 at 2.59 and 2 at 2.70 Å)"}, "shortest_distances_of_other_pairs_Å": {"Sr–Mn": 3.2, "Sr–Sr": 3.68, "Mn–Mn": 3.8}, "lowest_mixture_of_other_formulas": [{"formula": "Sr7Mn4O15", "space_group": "P2_1/c", "share_of_atoms": 0.722, "formation_energy_eV_per_atom": -2.709, "structure_is_from": "the Materials Project"}, {"formula": "SrMnO3", "space_group": "C222_1", "share_of_atoms": 0.278, "formation_energy_eV_per_atom": -2.551, "structure_is_from": "the Materials Project"}], "energy_above_that_mixture_meV_per_atom": 13}, "notes_on_the_results": {"notes": ["Through its 12 O, Sr1 shares faces with 6 Sr and 8 Mn, and corners with 12 Sr. Through its 9 O, Sr2 shares faces with 5 Sr and 4 Mn, edges with 4 Sr, and corners with 8 Sr and 1 Mn. Through its 6 O, Mn shares faces with 8 Sr, and corners with 1 Sr and 5 Mn (Mn–O–Mn 179 to 180°).", "Occupations of the d shells' natural orbitals, out of 1 for each spin, with U = 1.7 eV on Mn: Mn, majority 0.99 × 3, 0.49, 0.44 and minority 0.32, 0.30, 0.16 × 3."]}, "run_times": {"relaxation_and_ground_state": ["r²SCAN+U single point, 12 runs (12 atoms, spin-polarised): from 10 s to 38 s (both of those: 72 k-points) on 4 vCPUs, summing to 4.0 min.", "r²SCAN+U single point, 11 runs (spin-polarised): from 9 s (24 atoms, 100 k-points, light settings) to 19 s (24 atoms, 189 k-points) on 16 vCPUs, summing to 2.1 min.", "r²SCAN+U search for the lowest filling of the orbitals (12 atoms, 25 k-points, spin-polarised, light settings): 16 s on 4 vCPUs (AMD EPYC).", "r²SCAN+U relaxation, 2 runs (spin-polarised): 13 s (12 atoms, 256 k-points, 6 steps) and 15 s (24 atoms, 36 k-points, 5 steps) on 16 vCPUs (AMD EPYC).", "r²SCAN+U single point (12 atoms, 243 k-points, light settings): 8 s on 4 vCPUs (AMD EPYC).", "r²SCAN+U single point with band energies, 3 runs (24 atoms, 189 k-points, spin-polarised): from 16 s (bands at 11 k-points) to 32 s (bands at 73 k-points) on 16 vCPUs (AMD EPYC), summing to 69 s.", "Together these used 78 vCPU-minutes."]}}